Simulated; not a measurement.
{"formula": "YAlCO", "space_group": "P6_3mc", "property": "surface energy and band edges", "of": {"face": "(1 1 -2 0)", "termination": "YAlCO, with YAlCO at 1.72 Å beneath it as cut"}, "method": {"name": "r²SCAN on a slab, with HSE06 for the band edges that are marked so", "program": "dft", "known_error": "In our tests on ten faces, ionisation energies were on average 0.4 eV off in HSE06 and 0.8 in r²SCAN, and up to 1.1 and 1.7 too low (MgO), and seven faces' affinities 0.3 and 0.4 eV off on average, and up to 0.9 and 1.2; the surface energy is untested."}, "notes": ["The cut breaks 6.4 Al–C (2.12 Å), 6.4 Y–C (2.53 Å) and 6.4 Y–O (2.28 Å) bonds per nm², besides 6.4 Y–Al (3.04 Å) contacts, for the two new faces together.", "The slab is bare and stoichiometric. A learned potential (PET-OMat) chose its cut and starting positions, from which r²SCAN relaxed it, with its middle held. A reconstruction may have been missed.", "The remaining notes are on the crystal's structure and ground state.", "The gap in r²SCAN is typically 20 to 30% too narrow, by our tests."], "values": {"surface_energy_J_per_m2": 1.75, "ionisation_energy_eV": 3.62, "electron_affinity_eV": 1.95, "ionisation_energy_hse06_eV": 3.92, "electron_affinity_hse06_eV": 1.72, "gap_at_face_eV": 1.67, "tensile_surface_stress_averaged_over_directions_N_per_m": -0.3, "outer_atoms_move_out_from_slab_middle_A": {"Al": -0.43, "O": -0.03, "Y": 0.0, "C": -0.21}}, "structure": {"cell": {"a": 3.44, "c": 10.445}, "sites": [["Y", "2b", "1/3", "2/3", 0], ["Al", "2a", 0, 0, 0.2208], ["C", "2b", "1/3", "2/3", 0.65], ["O", "2a", 0, 0, 0.3929]], "relaxed_in": "r²SCAN", "starting_structure": "a calculated one, made by putting other elements into a structure from the Materials Project or the Crystallography Open Database and relaxing it with the learned potential PET-OMat", "slab": {"atoms": 72, "thickness_A": 15.5, "surface_cell": {"a": 5.96, "b": 10.45, "gamma": 90.0}}}, "ground_state": {"method": "r²SCAN", "program": "dft", "energy_above_hull_meV_per_atom": 23, "magnetic_order": "none"}, "run_times": {"this_property": ["The learned potential PET-OMat, first guess at the structure, which DFT may not use (8 atoms): 12 s on 4 vCPUs (AMD EPYC).", "The learned potential PET-OMat, screening and relaxations of candidate slabs, 5 runs (at most 128 atoms): from 28 s (1 face) to 5.3 min (12 faces) on 16 vCPUs, summing to 8.7 min.", "r²SCAN relaxation in a fixed cell (32 atoms, 10 k-points, cell with vacuum, 5 steps): 76 s on 4 vCPUs (Intel Xeon Platinum 8259CL).", "r²SCAN single point, 2 runs: 5 s (8 atoms, 108 k-points) and 69 s (32 atoms, 12 k-points, cell with vacuum) on 4 vCPUs (AMD EPYC).", "r²SCAN relaxation in a fixed cell, 3 runs (cell with vacuum): from 18 s (48 atoms, 6 k-points, 6 steps) to 23 s (72 atoms, 6 k-points, 5 steps) on 16 vCPUs, summing to 64 s.", "r²SCAN single point, 13 runs: from 4 s (8 atoms, 108 k-points) to 79 s (8 atoms, 2,080 k-points) on 4 vCPUs (AMD EPYC), summing to 5.4 min.", "r²SCAN single point, 9 runs: from 9 s (16 atoms, 256 k-points, cell with vacuum) to 3.1 min (96 atoms, 40 k-points, cell with vacuum) on 16 vCPUs (AMD EPYC), summing to 9.9 min.", "r²SCAN single point with band energies, 2 runs (cell with vacuum): 44 s (48 atoms, 12 k-points, bands at 23 k-points) and 67 s (72 atoms, 8 k-points, bands at 18 k-points) on 16 vCPUs (AMD EPYC).", "r²SCAN single point with band energies, 2 runs (8 atoms, bands at 1 k-point): 4 s (72 k-points) and 5 s (147 k-points) on 4 vCPUs (AMD EPYC).", "HSE06 single point with band energies (8 atoms, 147 k-points, bands at 2 k-points): 7 s on 16 vCPUs (AMD EPYC).", "HSE06 single point, 2 runs (cell with vacuum): 42 s (32 atoms, 8 k-points) and 71 s (48 atoms, 6 k-points) on 16 vCPUs (AMD EPYC).", "Together these used 6.8 vCPU-hours.", "These runs were for 6 cuts of its faces together."]}}